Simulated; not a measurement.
{"material": "amorphous SiO₂/largely crystalline HfO₂ with an oxide layer of 50% La and 50% Th", "family": "dipole layers between amorphous silica and largely crystalline hafnia", "design": {"dopant": "Th", "codopant": "La", "share": 50}, "added_cations_1e14_per_cm2": {"La": 3.63, "Th": 3.63}, "method": "Learned potentials made this structure. NEP89 quenched the two films, and PET-MAD relaxed them, and then, with every mass set to 25 u, melted the middle of the stack at 5000 K, held it at 3200 K for 4.5 ps, cooled it to 1400 K in 9 ps and then to 100 K, and relaxed it. r²SCAN at 500 eV (PAW, Γ point, dipole correction) then relaxed it for up to 12 steps, towards 0.12 eV/Å. Atoms tagged 0 stayed where the potentials put them, and those tagged 2 moved as one body. The undoped stacks' and crystalline oxides' values were calculated beforehand in the DFT code, with the same PAW files. A threshold shift is the vacuum step of a blank, which is the same stack with a layer of HfO₂, less this stack's.", "check_against_measurements": "This method missed its check: for six elements, differences between mean shifts were 0.32 V off, where 0.25 was allowed and predicting no change gives 0.44. That supports a large change's direction, and not its size. The other quantities are unchecked. No measured shift was compared for Th.", "limits": "There is no silicon channel, gate metal or fixed charge, and the layer was put at the interface by hand. The potentials have no explicit long-range electrostatics. PET-MAD's energies favour large dipoles more than r²SCAN's do, so it probably exaggerates differences between layers. The slab's free faces can set its gap. The melt's height is fixed by an assumed volume for each oxide, which the added thickness mostly repeats.", "note": "This is one small glass. Its step scatters from glass to glass by 0.6 to 1.2 V, depending on the layer, so only the mean of many is a prediction. A state's shares are as the DFT code divides it among the atoms, and another division would give other shares.", "zero_of_the_shifts": "The blank only adds HfO₂ to HfO₂, which should shift nothing, yet its vacuum step lies 0.26 ± 0.05 V from that of the stack with no layer, for an unknown cause. So the zero of these shifts is unsure by about that much, and those from the blank were mostly more negative than the measured ones.", "threshold_shift_of_all_cells_V": {"mean": -0.472, "standard_error": 0.069, "cells": 128, "mean_from_the_stack_with_no_layer": -0.207}, "r2SCAN": {"vacuum_step_hafnia_less_silica_eV": -1.294, "slab_gap_eV": 4.285, "highest_filled_state_shares": {"Si": 0.0, "O": 0.95, "Hf": 0.05, "Th": 0.0, "La": 0.0}, "lowest_empty_state_shares": {"Si": 0.0, "O": 0.45, "Hf": 0.37, "Th": 0.03, "La": 0.15}, "threshold_shift_V": -0.25, "largest_force_left_eV_per_angstrom": 0.251, "dopants": {"La": {"effective_coordination_number": 5.25, "oxygen_bond_angstrom": 2.422, "share_of_its_oxygens_on_Si": 0.18, "share_of_its_oxygens_on_Hf": 0.65}, "Th": {"effective_coordination_number": 5.47, "oxygen_bond_angstrom": 2.326, "share_of_its_oxygens_on_Si": 0.42, "share_of_its_oxygens_on_Hf": 0.42}}, "Si_O_Si_bridges": 43, "oxygens_on_one_Si": 10, "O_O_bonds": 0}, "structure_from_the_learned_potentials": {"cell_angstrom": [10.5, 10.5, 29.0], "elements": "Si O Si Si Si O O O O Si O O Si O O O O O Si O O Si O O Si Si O Si O Si O O O O Si O O Si O Si O O O Si Si O Si Si Si O Si O O O Si O O O O O O O O Si O O O O O Si O O Hf O Hf O O O O O O Hf O O O Hf Hf O Hf O O Hf Hf Hf O O Hf O Hf O O Hf Hf Hf O Hf O O O Hf O O Hf Hf Hf O O O O O O Hf O O Hf O O O O O O O O O O Hf O O Hf Hf O O O O Th O La O O La O O O O O O O O La Th La O Th Th O O", "tags": "0000100111000100000111001101100111011011100001101100001110011011110010002212121222122121222221112111211221222211221221211221112222211111121111111111111111111111111111", "positions_angstrom": [[8.664, 9.329, 6.149], [10.185, 8.838, 6.088], [7.684, 6.596, 6.002], [7.259, 2.282, 8.428], [9.161, 7.804, 11.112], [2.057, 10.131, 6.07], [5.978, 1.662, 7.634], [2.844, 4.391, 11.174], [7.068, 6.408, 13.453], [2.756, 2.34, 9.03], [9.453, 3.037, 5.155], [3.985, 9.291, 7.545], [4.941, 5.082, 6.175], [10.1, 0.091, 9.661], [10.035, 4.465, 7.404], [1.264, 8.725, 8.133], [8.048, 9.364, 7.669], [1.68, 3.224, 8.201], [7.469, 8.053, 8.468], [1.752, 6.635, 11.61], [4.168, 6.342, 12.243], [2.375, 0.557, 11.45], [6.226, 5.941, 5.659], [8.746, 0.332, 5.538], [5.274, 4.28, 9.063], [4.328, 4.744, 11.849], [8.416, 2.32, 7.312], [8.959, 0.891, 10.518], [4.162, 3.115, 9.137], [5.539, 1.998, 6.088], [4.389, 0.881, 5.818], [0.555, 4.284, 12.358], [10.452, 8.056, 10.173], [7.76, 1.48, 9.664], [3.386, 0.126, 6.859], [4.473, 3.994, 13.24], [0.538, 4.974, 9.842], [2.026, 5.938, 6.022], [9.052, 6.27, 11.618], [3.231, 7.416, 11.392], [6.794, 3.76, 8.851], [6.88, 1.986, 5.165], [7.811, 8.13, 5.4], [4.512, 8.522, 8.846], [0.859, 4.606, 8.318], [9.694, 2.089, 11.416], [9.776, 3.246, 12.577], [1.22, 8.806, 6.512], [1.389, 5.09, 11.19], [5.341, 4.838, 10.584], [9.922, 4.499, 5.775], [8.8, 5.603, 5.38], [1.813, 5.718, 7.623], [5.887, 7.891, 8.327], [8.486, 5.756, 13.062], [9.928, 2.488, 14.004], [2.164, 1.854, 10.458], [4.932, 5.23, 7.778], [3.539, 5.602, 5.557], [1.986, 9.818, 10.409], [1.816, 7.604, 14.497], [0.9, 5.006, 5.259], [3.572, 7.499, 9.767], [0.702, 9.337, 9.55], [7.896, 8.08, 10.058], [8.422, 4.127, 12.753], [4.967, 3.49, 5.864], [1.839, 7.519, 5.769], [1.381, 0.401, 12.737], [8.409, 1.913, 5.741], [7.998, 6.759, 7.616], [3.024, 1.074, 8.103], [6.293, 5.19, 22.319], [7.405, 3.44, 22.029], [7.274, 8.504, 18.304], [10.126, 10.437, 21.831], [0.982, 5.268, 16.205], [7.735, 1.691, 23.843], [3.895, 0.736, 12.062], [4.926, 1.687, 23.795], [10.125, 3.433, 21.827], [3.629, 10.437, 23.418], [8.44, 3.521, 18.119], [2.156, 10.436, 22.026], [7.406, 10.442, 22.029], [2.079, 8.868, 18.523], [1.041, 1.687, 22.308], [7.077, 1.757, 16.365], [1.043, 8.687, 22.311], [2.484, 8.688, 23.841], [2.484, 1.69, 23.834], [8.881, 3.437, 23.416], [1.043, 5.186, 22.309], [9.862, 3.403, 19.696], [0.772, 8.697, 20.232], [8.853, 8.883, 19.475], [6.294, 8.691, 22.317], [3.535, 8.717, 12.268], [9.938, 6.928, 19.652], [4.258, 5.577, 15.591], [4.877, 10.44, 21.835], [4.751, 6.894, 19.736], [1.83, 5.003, 18.041], [8.88, 10.439, 23.418], [7.737, 5.188, 23.845], [10.073, 0.012, 19.796], [10.178, 1.688, 23.787], [4.927, 5.188, 23.794], [2.155, 6.937, 22.027], [6.29, 1.69, 22.318], [3.255, 0.478, 18.717], [5.94, 6.964, 18.002], [3.629, 6.936, 23.419], [3.627, 3.437, 23.418], [7.035, 1.944, 18.405], [10.124, 6.936, 21.827], [4.927, 8.687, 23.791], [3.01, 3.418, 17.549], [2.484, 5.187, 23.84], [7.202, 0.147, 13.98], [6.002, 1.496, 20.132], [8.883, 6.937, 23.419], [7.737, 8.693, 23.844], [8.739, 1.502, 19.512], [4.866, 10.378, 19.723], [0.769, 1.746, 20.15], [4.876, 6.938, 21.834], [10.179, 5.185, 23.784], [4.876, 3.437, 21.836], [2.156, 3.439, 22.022], [10.179, 8.682, 23.787], [5.895, 3.545, 18.132], [6.122, 8.649, 20.094], [7.34, 8.724, 16.293], [8.57, 6.832, 18.042], [7.203, 5.168, 18.462], [0.794, 5.108, 19.911], [7.405, 6.941, 22.034], [6.229, 10.47, 15.671], [1.893, 1.703, 17.814], [0.815, 7.178, 18.146], [7.174, 5.078, 16.259], [2.693, 8.868, 16.687], [0.696, 10.38, 18.157], [2.642, 9.939, 14.753], [4.541, 0.97, 15.424], [9.34, 3.908, 15.907], [5.124, 8.973, 14.567], [3.291, 6.107, 18.747], [4.963, 3.296, 15.959], [6.218, 10.377, 18.058], [9.477, 5.867, 14.373], [1.875, 1.228, 15.977], [3.629, 8.647, 19.764], [8.78, 5.193, 19.919], [0.139, 9.699, 15.091], [5.088, 9.534, 10.04], [6.099, 5.434, 20.154], [10.455, 7.572, 15.841], [5.6, 9.881, 12.109], [2.414, 5.55, 14.255], [8.088, 0.073, 11.581], [6.007, 6.884, 15.348], [9.52, 0.093, 13.503], [9.325, 8.596, 12.507], [0.458, 3.268, 17.972]]}, "structure_after_r2SCAN": {"cell_angstrom": [10.5, 10.5, 29.0], "elements": "Si O Si Si Si O O O O Si O O Si O O O O O Si O O Si O O Si Si O Si O Si O O O O Si O O Si O Si O O O Si Si O Si Si Si O Si O O O Si O O O O O O O O Si O O O O O Si O O Hf O Hf O O O O O O Hf O O O Hf Hf O Hf O O Hf Hf Hf O O Hf O Hf O O Hf Hf Hf O Hf O O O Hf O O Hf Hf Hf O O O O O O Hf O O Hf O O O O O O O O O O Hf O O Hf Hf O O O O Th O La O O La O O O O O O O O La Th La O Th Th O O", "tags": "0000100111000100000111001101100111011011100001101100001110011011110010002212121222122121222221112111211221222211221221211221112222211111121111111111111111111111111111", "positions_angstrom": [[8.664, 9.329, 6.149], [10.185, 8.838, 6.088], [7.684, 6.596, 6.002], [7.259, 2.282, 8.428], [9.085, 8.044, 11.168], [2.057, 10.131, 6.07], [5.978, 1.662, 7.634], [2.851, 4.491, 11.171], [6.888, 6.344, 13.022], [2.775, 2.357, 9.011], [9.453, 3.037, 5.155], [3.985, 9.291, 7.545], [4.941, 5.082, 6.175], [10.317, 0.332, 9.177], [10.035, 4.465, 7.404], [1.264, 8.725, 8.133], [8.048, 9.364, 7.669], [1.68, 3.224, 8.201], [7.469, 8.053, 8.468], [1.699, 6.704, 11.554], [4.135, 6.424, 12.236], [2.349, 0.625, 11.4], [6.226, 5.941, 5.659], [8.746, 0.332, 5.538], [5.286, 4.298, 9.06], [4.355, 4.834, 11.81], [8.416, 2.32, 7.312], [9.219, 0.977, 10.189], [4.182, 3.127, 9.147], [5.539, 1.998, 6.088], [4.389, 0.881, 5.818], [0.531, 4.354, 12.27], [10.417, 8.41, 10.319], [7.752, 1.381, 9.634], [3.386, 0.126, 6.859], [4.58, 4.02, 13.146], [0.519, 5.027, 9.808], [2.026, 5.938, 6.022], [9.097, 6.421, 11.405], [3.172, 7.464, 11.357], [6.802, 3.746, 8.888], [6.88, 1.986, 5.165], [7.811, 8.13, 5.4], [4.512, 8.522, 8.846], [0.859, 4.606, 8.318], [9.811, 2.282, 10.999], [9.724, 3.334, 12.233], [1.22, 8.806, 6.512], [1.384, 5.156, 11.129], [5.337, 4.956, 10.533], [9.922, 4.499, 5.775], [8.8, 5.603, 5.38], [1.813, 5.718, 7.623], [5.887, 7.891, 8.327], [8.346, 5.754, 12.682], [9.767, 2.543, 13.648], [2.19, 1.953, 10.461], [4.932, 5.23, 7.778], [3.539, 5.602, 5.557], [2.046, 9.934, 10.302], [1.656, 7.686, 14.455], [0.9, 5.006, 5.259], [3.568, 7.502, 9.756], [0.743, 9.486, 9.464], [7.831, 8.179, 10.06], [8.334, 4.16, 12.229], [4.967, 3.49, 5.864], [1.839, 7.519, 5.769], [1.266, 0.437, 12.603], [8.409, 1.913, 5.741], [7.998, 6.759, 7.616], [3.024, 1.074, 8.103], [6.29, 5.158, 21.884], [7.402, 3.408, 21.593], [7.251, 8.468, 17.879], [10.123, 10.405, 21.396], [0.761, 5.215, 15.835], [7.732, 1.659, 23.407], [3.808, 0.754, 12.122], [4.923, 1.655, 23.359], [10.122, 3.401, 21.392], [3.626, 10.405, 22.982], [8.394, 3.519, 17.777], [2.154, 10.404, 21.59], [7.403, 10.41, 21.594], [2.124, 8.506, 18.086], [1.038, 1.655, 21.873], [7.399, 1.644, 15.957], [1.04, 8.655, 21.875], [2.481, 8.656, 23.405], [2.481, 1.658, 23.398], [8.878, 3.405, 22.98], [1.04, 5.154, 21.874], [9.834, 3.376, 19.296], [0.773, 8.576, 19.804], [8.884, 8.883, 18.958], [6.291, 8.659, 21.882], [3.378, 8.768, 12.232], [9.854, 6.886, 19.236], [4.069, 5.647, 15.394], [4.874, 10.408, 21.399], [4.709, 6.971, 19.316], [1.717, 5.057, 17.62], [8.877, 10.407, 22.982], [7.734, 5.156, 23.41], [10.201, -0.066, 19.339], [10.175, 1.656, 23.352], [4.924, 5.157, 23.358], [2.152, 6.905, 21.592], [6.287, 1.658, 21.883], [3.552, 0.985, 18.409], [5.846, 6.972, 17.57], [3.626, 6.904, 22.984], [3.624, 3.405, 22.982], [7.112, 1.868, 17.986], [10.121, 6.904, 21.392], [4.924, 8.655, 23.355], [2.966, 3.576, 17.2], [2.481, 5.155, 23.404], [7.119, 0.272, 13.523], [6.158, 1.439, 19.749], [8.88, 6.906, 22.983], [7.734, 8.662, 23.409], [8.857, 1.423, 18.997], [4.888, 10.442, 19.293], [0.812, 1.721, 19.714], [4.873, 6.906, 21.399], [10.176, 5.153, 23.348], [4.873, 3.405, 21.4], [2.153, 3.407, 21.587], [10.176, 8.65, 23.351], [5.893, 3.416, 17.723], [6.129, 8.59, 19.665], [7.412, 8.665, 15.856], [8.458, 6.767, 17.64], [7.09, 5.111, 18.062], [0.757, 5.127, 19.512], [7.402, 6.909, 21.599], [6.31, 10.49, 15.339], [1.942, 1.751, 17.559], [0.624, 7.125, 17.625], [7.0, 5.034, 15.88], [3.143, 8.963, 16.492], [0.994, 10.286, 17.838], [2.581, 9.927, 14.586], [4.647, 0.966, 15.176], [9.201, 3.84, 15.57], [5.208, 8.985, 14.215], [3.043, 6.47, 18.331], [4.821, 3.298, 15.605], [6.241, 10.347, 17.607], [9.236, 5.762, 14.065], [1.978, 1.317, 15.693], [3.614, 8.776, 19.398], [8.713, 5.168, 19.539], [0.088, 9.767, 14.989], [5.027, 9.595, 9.97], [5.961, 5.414, 19.704], [10.008, 7.584, 15.394], [5.524, 9.876, 12.046], [2.23, 5.635, 14.077], [8.828, -0.131, 11.258], [5.878, 6.834, 14.963], [9.5, 0.181, 13.374], [9.047, 8.486, 12.753], [0.439, 3.29, 17.611]]}, "run_times": ["melt and quench of 2 cells with the learned potential PET-MAD, 64 runs (166 atoms): 2,621 to 6,286 s each on 4 vCPUs (AMD EPYC, Intel Xeon).", "r²SCAN relaxation, 128 runs (166 atoms): 142 to 2,035 s each on 16 vCPUs (AMD EPYC, Intel Xeon).", "HSE06 single point, 4 runs (166 atoms): 445 to 639 s each on 16 vCPUs (AMD EPYC)."]}